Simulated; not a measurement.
{"series": "A molecule parts over two of the surface's atoms (the etchant: HF; the proton's relay: none; the surface: bare rutile SnO₂(110); the atoms to which its halves are drawn: Sn and O; the earlier steps' gas: HF)", "what_changes": "the number of earlier steps on that atom", "about": "These values are gathered from the members' own records, and the series may have further members that aren't given here. A pair of members is compared in the methods that have both. The methods disagree on it if two put it in opposite orders, each by more than any stated margin, and it's otherwise too close to tell if one is within that margin. Signs are counted likewise. A percentage is null where the mean size is within the margin. Agreement between methods doesn't show that they're right.", "quantities": [{"quantity": "the reaction energy, in eV", "methods_and_checks": ["Plane-wave PAW DFT on slabs in VASP 6.6.1, with no zero-point terms. A learned potential proposed the structures, r²SCAN+rVV10 converged them, and any other method is a single point on those. This sort of step hasn't been checked against measurements. Where 17 saddles from the same search were set against experiments, mostly for small molecules on silicon and metals, r²SCAN+rVV10's energy from the gas was off by 0.38 eV on average (70% of their mean size), and too low in 16. These checks, and any counts of repeated searches, are from calculations in our DFT code, another code. The quickest 26 of 28 steps that were searched afresh in both codes had the same sort of outcome, though in one a search found only a part of the path. Their r²SCAN+rVV10 barriers and other energies differed by a mean 0.018 eV (under 2%), and by at most 0.05 eV but for two reaction energies (0.13 and 0.28 eV), whose searches probably found different products. The other 2 weren't compared. RPBE has no dispersion term, so can put a state that dispersion binds, as it does a large adsorbed molecule, far too high. The methods' agreement is therefore also counted without it."], "members": [{"member": "1", "note": "Its own record lists a doubt. Its path ends as *SnF–F + H (on 1 O).", "r²SCAN+rVV10": -0.55, "HSE06-D3(BJ)": -0.34, "rev-vdW-DF2": -0.44, "RPBE": -0.05}, {"member": "2", "note": "Its own record lists a doubt. In the surface after the step F149 lies 1.8 Å under Sn115, where it may not get directly from the gas. In the surface after the step H150 lies 2.6 Å under Sn115, where it may not get directly from the gas. It ends as *SnF₂–F + H (on 1 O).", "r²SCAN+rVV10": 0.41, "HSE06-D3(BJ)": 0.73, "rev-vdW-DF2": 0.33, "RPBE": 0.62}], "agreement": {"margin": 0.03, "all methods but RPBE": {"on_each_member's_sign": {"agree": 2, "disagree": 0}, "on_each_pair's_order": {"agree": 1, "disagree": 0}}, "all methods": {"on_each_member's_sign": {"agree": 2, "disagree": 0}, "on_each_pair's_order": {"agree": 1, "disagree": 0}}, "HSE06-D3(BJ) against r²SCAN+rVV10": {"on_each_member's_sign": {"agree": 2, "disagree": 0}, "on_each_pair's_order": {"agree": 1, "disagree": 0}, "mean_difference": 0.265, "mean_absolute_difference_as_percent_of_the_mean_size": 55.2, "mean_absolute_difference_in_changes_between_members_as_percent_of_their_mean_size": 11.5}, "rev-vdW-DF2 against r²SCAN+rVV10": {"on_each_member's_sign": {"agree": 2, "disagree": 0}, "on_each_pair's_order": {"agree": 1, "disagree": 0}, "mean_difference": 0.015, "mean_absolute_difference_as_percent_of_the_mean_size": 19.8, "mean_absolute_difference_in_changes_between_members_as_percent_of_their_mean_size": 19.8}, "RPBE against r²SCAN+rVV10": {"on_each_member's_sign": {"agree": 2, "disagree": 0}, "on_each_pair's_order": {"agree": 1, "disagree": 0}, "mean_difference": 0.355, "mean_absolute_difference_as_percent_of_the_mean_size": 74.0, "mean_absolute_difference_in_changes_between_members_as_percent_of_their_mean_size": 30.2}}}]}